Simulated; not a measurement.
{"material": "amorphous Si₅₁Sr₃₄Al₁₅ oxide", "nominal_atomic_percent": {"Al": 5.8, "O": 61.32, "Si": 19.73, "Sr": 13.15}, "how_its_cells_were_made": "The learned potential PET-MAD-S 1.6 cooled 6 melts of about 102 atoms (starting temperature 4000 to 4200 K) at 87 to 93 K/ps, with its pressure corrected to DFT's, to 45% of their starting temperature, and then to 300 K in a few ps. VASP, in r²SCAN+rVV10 without spin, then relaxed each glass's atoms and volume at 0 K. Springs kept the hot anions from pairing. So fast a quench leaves more disorder than a real glass has, and the composition may really crystallise or unmix.", "cell": "Number 6 of 6. One cell's values scatter about the glass's.", "atoms_in_the_cell": {"Al": 6, "O": 63, "Si": 20, "Sr": 14}, "structure": {"method": "A learned potential's quench, last relaxed in r²SCAN+rVV10 by our DFT code.", "cubic_cell_side_angstrom": 11.467, "positions_angstrom": {"Al": [[2.72, 7.1, 2.7], [7.21, 9.29, 2.68], [8.29, 6.44, 9.28], [7.06, 5.28, 4.89], [2.53, 5.71, 9.79], [11.33, 7.48, 9.57]], "O": [[7.3, 5.03, 8.77], [4.2, 6.04, 10.39], [6.0, 4.79, 3.58], [1.57, 7.12, 9.54], [6.87, 4.32, 6.3], [3.2, 5.17, 8.18], [6.13, 9.31, 4.15], [0.06, 1.91, 0.39], [1.38, 8.17, 3.02], [2.75, 1.7, 0.23], [1.72, 4.36, 10.48], [7.51, 1.18, 3.72], [2.35, 8.56, 7.22], [6.52, 1.86, 1.26], [10.68, 9.79, 1.55], [5.28, 8.19, 0.14], [7.03, 9.4, 10.07], [10.14, 10.97, 10.72], [11.07, 8.06, 7.91], [7.75, 2.47, 7.85], [8.85, 9.52, 3.4], [9.42, 4.54, 7.39], [5.32, 5.74, 1.21], [9.96, 6.42, 9.86], [1.25, 3.56, 7.47], [2.21, 2.98, 3.8], [2.16, 5.48, 3.07], [5.12, 8.54, 8.54], [4.09, 10.54, 6.63], [7.81, 5.16, 1.75], [3.0, 7.14, 0.96], [8.53, 3.0, 10.29], [2.85, 4.79, 5.6], [0.86, 10.32, 8.76], [9.12, 2.96, 2.65], [3.91, 0.15, 9.05], [7.43, 6.81, 10.81], [4.41, 8.13, 5.74], [7.64, 7.67, 8.2], [9.84, 0.5, 2.8], [6.76, 7.31, 2.91], [7.72, 0.57, 9.81], [1.26, 1.34, 9.64], [7.77, 8.72, 1.04], [4.54, 1.61, 6.79], [5.06, 0.97, 3.5], [10.98, 1.01, 7.78], [8.68, 5.16, 4.17], [4.28, 7.34, 3.41], [0.33, 4.47, 4.81], [1.1, 6.19, 6.96], [11.29, 8.58, 10.93], [2.08, 0.7, 7.23], [7.15, 10.17, 7.51], [11.38, 10.23, 4.01], [9.65, 1.88, 5.12], [5.9, 2.46, 9.81], [6.63, 10.85, 1.94], [2.37, 9.75, 4.89], [0.4, 8.13, 5.48], [1.21, 10.89, 0.09], [6.37, 6.8, 5.35], [10.42, 5.2, 2.03]], "Si": [[7.46, 2.09, 9.42], [1.02, 9.07, 4.27], [6.89, 8.28, 11.25], [6.33, 0.89, 2.54], [10.14, 10.36, 2.96], [4.42, 6.81, 0.32], [1.33, 1.08, 11.29], [11.22, 10.11, 0.01], [0.88, 0.37, 8.36], [7.91, 4.06, 7.54], [2.06, 4.86, 7.05], [3.33, 9.24, 6.09], [9.06, 1.67, 3.7], [6.42, 5.83, 2.4], [1.83, 4.47, 4.28], [6.66, 8.99, 8.47], [9.11, 4.59, 2.68], [3.71, 0.43, 7.47], [5.46, 7.84, 4.42], [0.91, 7.81, 7.01]], "Sr": [[5.31, 6.36, 7.57], [9.77, 7.27, 0.96], [9.1, 1.26, 0.46], [2.88, 9.3, 9.66], [0.44, 2.04, 5.65], [1.33, 3.74, 1.34], [5.61, 0.22, 10.98], [10.32, 5.98, 5.74], [3.38, 2.7, 9.45], [6.63, 4.22, 11.21], [4.5, 2.9, 4.68], [10.97, 3.36, 9.23], [6.3, 11.34, 5.6], [9.38, 10.72, 8.49]]}}, "density": {"method": "The volume that VASP's r²SCAN+rVV10 gave after the learned potential's quench.", "known_error": "It was 4% from the measured density (root mean square) in 45 oxide glasses and dense films.", "g_per_cm3": 3.26}, "thermal_conductivity": {"method": "Calculated by the harmonic theory of Allen and Feldman, in r²SCAN+rVV10 without spin, by our plane-wave PAW DFT code. That relaxed the cell's atoms again at its volume, to 0.003 eV/Å, and found its force constants by perturbation theory, at 500 eV and Γ. They were interpolated to 4×4×4 wavevectors, with the long-ranged forces of the Born charges. A mode's diffusivity sums its couplings to the others by the heat flux, and we gave that sum's delta function a Gaussian's standard deviation of 1.2 meV, which is four spacings of the lower half of the modes. The modes have Bose–Einstein statistics, and the structure is frozen at every temperature. Anharmonicity, the long free paths of sound waves, any electrons' heat and a film's interfaces are left out.", "known_error": "It usually reads low, and it failed its check on films. For about 55 bulk oxide glasses at room temperature, it gave a median 0.8 of the measured value, and 0.65 to 1.1 for eight in ten. About a quarter of those were measured as diffusivities, which we multiplied by our own heat capacities. For 19 oxide and nitride films the median was 0.8 too, but that range was 0.5 to 1.6, and it predicted the changes between one laboratory's films no better than assuming none. In–Zn and In–Ga–Zn oxides read 0.45 to 0.75, and no oxide of Hf or Zr could be checked. Other temperatures are nearly unchecked, and the cold values can be much lower still, as Si₃N₄'s was at 100 K.", "cautions": ["Some of these results are doubtful; see the notes after them."], "at_300_k_w_per_m_k": 0.657, "along_x_y_and_z_at_300_k_w_per_m_k": [0.645, 0.6, 0.724], "by_temperature_w_per_m_k": {"100 K": 0.368, "150 K": 0.482, "200 K": 0.56, "250 K": 0.615, "300 K": 0.657, "400 K": 0.713, "500 K": 0.747, "600 K": 0.77}, "notes_on_the_results": {"cautions": ["In this cell, some interpolated modes away from Γ are imaginary, and are left out."]}}, "dielectric_response": {"method": "Perturbation theory in r²SCAN+rVV10 by our DFT code, on a shifted 2×2×2 mesh, with the ions' part from the harmonic modes at Γ. One soft mode can dominate that part in a cell.", "known_error": "These weren't themselves checked against measurements. In 356 oxide cells both constants were a median 2% above those of a method in VASP, whose static constant erred by about 25% against measured oxides. That one was 1.6 to 1.8 times too high for five of nine films with much La or Zr, and only 0.4 to 0.6 of the four highest measured constants, those of Nb₂O₅, SrTa₂O₆, LaLuO₃ and a bismuth borate.", "electronic_dielectric_constant": 2.56, "static_dielectric_constant": 9.06, "mean_born_charges_e": {"Al": 2.62, "O": -1.74, "Si": 3.02, "Sr": 2.41}}, "run_times": ["r²SCAN+rVV10 relaxation, perturbation theory with a field and Allen–Feldman sums in our DFT code (103 atoms): 650 s on 16 vCPUs (AMD EPYC)."]}